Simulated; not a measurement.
{"material": "amorphous SiO₂/largely crystalline HfO₂ with an oxide layer of 75% Zr and 25% Pm", "family": "dipole layers between amorphous silica and largely crystalline hafnia", "design": {"dopant": "Zr", "codopant": "Pm", "share": 25}, "added_cations_1e14_per_cm2": {"Pm": 1.81, "Zr": 5.44}, "method": "Learned potentials made this structure. NEP89 quenched the two films, and PET-MAD relaxed them, and then, with every mass set to 25 u, melted the middle of the stack at 5000 K, held it at 3200 K for 4.5 ps, cooled it to 1400 K in 9 ps and then to 100 K, and relaxed it. r²SCAN in our DFT code at 500 eV (PAW, Γ point, dipole correction) then relaxed it for up to 12 steps, towards 0.12 eV/Å. Atoms tagged 0 stayed where the potentials put them, and those tagged 2 moved as one body. The undoped stacks' and crystalline oxides' values were calculated beforehand in our DFT code, with the same PAW files. A threshold shift is the vacuum step of a blank, which is the same stack with a layer of HfO₂, less this stack's. The learned potential is poor for open 4f shells, so it melted La in place of Pm, and only the DFT relaxation tells the two apart. There Pm is trivalent, with its 4f electrons held in the core, so their levels are left out of the gap.", "check_against_measurements": "This method missed its check: for six elements, differences between mean shifts were 0.32 V off, where 0.25 was allowed and predicting no change gives 0.44. That supports a large change's direction, and not its size. The other quantities are unchecked. No measured shift was compared for Pm. No measured shift was compared for Zr.", "limits": "There is no silicon channel, gate metal or fixed charge, and the layer was put at the interface by hand. The potentials have no explicit long-range electrostatics. PET-MAD's energies favour large dipoles more than r²SCAN's do, so it probably exaggerates differences between layers. The slab's free faces can set its gap. The melt's height is fixed by an assumed volume for each oxide, which the added thickness mostly repeats.", "note": "This is one small glass. Its step scatters from glass to glass by 0.6 to 1.2 V, depending on the layer, so only the mean of many is a prediction. A state's shares are as our DFT code divides it among the atoms, and another division would give other shares.", "caution": "Some of these results are doubtful; see the notes after them.", "zero_of_the_shifts": "The blank only adds HfO₂ to HfO₂, which should shift nothing, yet its vacuum step lies 0.26 ± 0.05 V from that of the stack with no layer, for an unknown cause. So the zero of these shifts is unsure by about that much, and those from the blank were mostly more negative than the measured ones. This layer's mean shift is negative from the blank and positive from the stack with no layer, so the calculation doesn't show which way it moves a threshold.", "threshold_shift_of_all_cells_V": {"mean": -0.224, "standard_error": 0.069, "cells": 126, "mean_from_the_stack_with_no_layer": 0.037}, "r2SCAN": {"vacuum_step_hafnia_less_silica_eV": -0.706, "slab_gap_eV": 4.171, "highest_filled_state_shares": {"Si": 0.0, "O": 0.95, "Hf": 0.04, "Zr": 0.0, "Pm": 0.0}, "lowest_empty_state_shares": {"Si": 0.02, "O": 0.48, "Hf": 0.06, "Zr": 0.13, "Pm": 0.32}, "threshold_shift_V": -1.211, "largest_force_left_eV_per_angstrom": 0.081, "dopants": {"Pm": {"effective_coordination_number": 4.24, "oxygen_bond_angstrom": 2.29, "share_of_its_oxygens_on_Si": 0.5, "share_of_its_oxygens_on_Hf": 0.4}, "Zr": {"effective_coordination_number": 5.73, "oxygen_bond_angstrom": 2.094, "share_of_its_oxygens_on_Si": 0.36, "share_of_its_oxygens_on_Hf": 0.73}}, "Si_O_Si_bridges": 35, "oxygens_on_one_Si": 25, "O_O_bonds": 0}, "structure_from_the_learned_potentials": {"cell_angstrom": [10.5, 10.5, 29.0], "elements": "Si Si O O Si O Si O O O O O Si O O O Si O O O O Si O O Si O O O O O Si O O O O O O Si O O Si O O O Si O O O O O O Si O Si O O O Si O Si Si O Si Si Si Si Si O Si O Si O O O O Hf O Hf O O Hf O O Hf Hf Hf O Hf Hf O Hf O O O O O O O O Hf Hf O O O Hf Hf O Hf O O O O O Hf O O Hf Hf O O O Hf O O O O O Hf O O O Hf Hf O O O O Hf Hf Hf O O O O O Zr O O O O Zr O Zr O O O O Zr O O O Zr O Pm Zr O Pm", "tags": "11101100101010010100111100111001100011101110011100100000011110100000011022212222111112112111122221212221221222112112221111211121112221221121212111111111111111111111111", "positions_angstrom": [[8.531, 7.22, 11.446], [0.758, 4.66, 11.489], [9.25, 7.577, 10.007], [8.092, 8.083, 7.649], [0.194, 2.786, 8.982], [9.703, 9.996, 13.741], [3.524, 4.917, 7.674], [3.116, 3.634, 6.73], [3.136, 7.911, 11.357], [4.098, 6.416, 5.183], [1.094, 6.228, 11.117], [0.769, 2.7, 5.754], [1.667, 7.569, 11.88], [2.774, 8.664, 6.153], [2.64, 6.227, 7.316], [7.58, 1.409, 9.612], [5.498, 5.743, 5.815], [0.31, 4.024, 10.026], [1.29, 6.825, 5.227], [4.812, 10.078, 5.747], [5.482, 9.283, 13.181], [4.788, 3.427, 9.971], [7.862, 5.709, 11.257], [2.973, 0.926, 10.414], [6.309, 0.128, 5.941], [5.06, 5.32, 7.321], [5.617, 6.988, 16.183], [10.156, 4.691, 12.732], [3.654, 4.313, 9.192], [6.863, 2.955, 7.384], [2.055, 2.389, 6.71], [5.045, 1.884, 9.107], [5.104, 9.755, 10.363], [10.346, 6.828, 7.568], [1.585, 2.335, 8.268], [8.13, 5.674, 8.662], [3.934, 1.077, 13.463], [8.464, 2.039, 16.721], [4.483, 3.018, 11.452], [6.619, 6.899, 5.759], [5.397, 3.874, 19.001], [8.144, 2.868, 15.416], [5.835, 6.7, 10.0], [3.594, 10.123, 8.182], [2.75, 7.057, 5.922], [8.499, 2.51, 11.783], [6.272, 4.084, 9.817], [4.994, 6.542, 13.003], [6.418, 1.572, 5.182], [9.166, 7.465, 5.327], [10.146, 1.531, 9.823], [3.431, 10.082, 6.575], [10.021, 4.987, 5.816], [7.791, 7.989, 6.042], [2.642, 0.963, 6.212], [6.151, 4.342, 5.208], [6.517, 0.387, 7.526], [5.126, 0.158, 14.03], [0.784, 8.948, 11.725], [4.134, 0.218, 9.591], [8.789, 1.414, 10.686], [9.66, 3.036, 7.737], [6.959, 5.566, 9.846], [9.029, 7.041, 8.488], [10.364, 6.546, 5.957], [6.956, 3.012, 5.751], [6.589, 1.735, 8.411], [8.534, 3.008, 5.354], [9.867, 3.431, 6.162], [4.712, 10.227, 15.547], [0.039, 10.236, 12.335], [7.341, 9.453, 5.488], [5.99, 7.365, 23.812], [8.382, 9.114, 21.805], [3.182, 0.364, 23.76], [5.119, 7.896, 11.516], [5.661, 2.115, 22.001], [9.799, 0.361, 22.29], [5.99, 0.365, 23.812], [3.133, 9.116, 21.803], [1.094, 6.824, 17.307], [9.605, 0.89, 16.523], [1.263, 2.046, 18.208], [2.93, 1.876, 19.551], [8.077, 2.128, 19.667], [7.134, 9.114, 23.39], [4.36, 3.853, 20.258], [8.48, 5.85, 19.598], [4.548, 7.365, 22.286], [6.94, 0.446, 19.89], [2.858, 8.961, 19.675], [1.508, 9.137, 18.031], [9.394, 7.397, 12.77], [5.661, 5.614, 22.0], [3.132, 2.116, 21.803], [0.74, 0.361, 23.816], [3.132, 5.618, 21.803], [6.976, 7.343, 19.94], [8.43, 3.866, 23.764], [7.63, 9.658, 13.214], [1.886, 5.612, 23.39], [5.99, 3.866, 23.814], [0.411, 9.113, 22.002], [7.547, 6.345, 17.794], [7.135, 5.614, 23.391], [1.885, 2.112, 23.39], [6.696, 9.1, 18.071], [7.135, 2.114, 23.391], [0.74, 3.863, 23.818], [3.181, 3.864, 23.759], [4.245, 8.886, 18.147], [4.291, 7.289, 20.11], [8.382, 2.116, 21.806], [2.981, 9.656, 16.481], [4.856, 5.298, 18.379], [3.182, 7.365, 23.762], [9.798, 7.362, 22.291], [4.549, 3.866, 22.286], [4.322, 0.311, 20.114], [1.163, 5.56, 15.581], [7.215, 1.473, 17.627], [3.046, 5.534, 19.681], [0.41, 5.612, 22.004], [10.048, 5.696, 18.226], [4.89, 2.475, 18.376], [9.493, 7.473, 20.173], [0.41, 2.113, 22.006], [5.649, 7.31, 18.384], [7.847, 8.886, 15.049], [1.863, 7.157, 19.4], [0.742, 7.362, 23.815], [1.887, 9.111, 23.39], [9.798, 3.862, 22.291], [6.95, 3.914, 19.451], [8.431, 7.365, 23.765], [8.431, 0.363, 23.763], [1.733, 0.239, 20.002], [9.851, 9.544, 15.742], [4.55, 0.366, 22.288], [0.337, 0.25, 18.48], [5.66, 9.115, 22.0], [9.514, 0.532, 20.004], [8.382, 5.617, 21.806], [1.259, 10.005, 15.58], [2.736, 7.633, 16.297], [2.772, 1.94, 12.106], [7.295, 8.278, 11.724], [2.074, 5.105, 17.92], [1.986, 3.809, 12.093], [10.006, 7.513, 15.946], [8.133, 9.101, 19.591], [6.639, 0.822, 13.817], [10.379, 6.148, 14.211], [9.395, 9.319, 17.953], [1.885, 3.763, 20.037], [9.511, 3.916, 20.174], [3.388, 0.671, 17.793], [5.485, 0.315, 18.317], [0.977, 1.006, 12.431], [8.329, 5.667, 14.702], [9.04, 10.482, 11.51], [0.464, 3.896, 18.626], [1.649, 7.11, 13.46], [3.634, 6.261, 14.7], [7.57, 7.018, 15.919], [9.184, 2.825, 17.998], [7.72, 3.754, 13.376]]}, "structure_after_r2SCAN": {"cell_angstrom": [10.5, 10.5, 29.0], "elements": "Si Si O O Si O Si O O O O O Si O O O Si O O O O Si O O Si O O O O O Si O O O O O O Si O O Si O O O Si O O O O O O Si O Si O O O Si O Si Si O Si Si Si Si Si O Si O Si O O O O Hf O Hf O O Hf O O Hf Hf Hf O Hf Hf O Hf O O O O O O O O Hf Hf O O O Hf Hf O Hf O O O O O Hf O O Hf Hf O O O Hf O O O O O Hf O O O Hf Hf O O O O Hf Hf Hf O O O O O Zr O O O O Zr O Zr O O O O Zr O O O Zr O Pm Zr O Pm", "tags": "11101100101010010100111100111001100011101110011100100000011110100000011022212222111112112111122221212221221222112112221111211121112221221121212111111111111111111111111", "positions_angstrom": [[8.554, 7.255, 11.415], [0.81, 4.689, 11.402], [9.26, 7.599, 9.982], [8.092, 8.083, 7.649], [0.198, 2.774, 8.959], [9.75, 10.049, 13.569], [3.524, 4.917, 7.674], [3.116, 3.634, 6.73], [3.18, 7.967, 11.098], [4.098, 6.416, 5.183], [1.156, 6.237, 10.976], [0.769, 2.7, 5.754], [1.749, 7.598, 11.698], [2.774, 8.664, 6.153], [2.64, 6.227, 7.316], [7.572, 1.428, 9.606], [5.498, 5.743, 5.815], [0.301, 4.012, 9.992], [1.29, 6.825, 5.227], [4.812, 10.078, 5.747], [5.498, 9.384, 13.108], [4.792, 3.438, 9.963], [7.868, 5.738, 11.252], [2.998, 0.932, 10.399], [6.309, 0.128, 5.941], [5.06, 5.32, 7.321], [5.632, 7.021, 15.936], [10.207, 4.757, 12.635], [3.651, 4.321, 9.194], [6.863, 2.955, 7.384], [2.055, 2.389, 6.71], [5.045, 1.907, 9.085], [5.206, 9.842, 10.307], [10.346, 6.828, 7.568], [1.585, 2.335, 8.268], [8.13, 5.674, 8.662], [3.915, 1.107, 13.491], [8.591, 2.153, 16.458], [4.497, 3.009, 11.438], [6.619, 6.899, 5.759], [5.482, 3.974, 18.712], [8.296, 2.984, 15.153], [5.871, 6.747, 9.94], [3.594, 10.123, 8.182], [2.75, 7.057, 5.922], [8.633, 2.484, 11.709], [6.27, 4.109, 9.828], [4.938, 6.641, 12.88], [6.418, 1.572, 5.182], [9.166, 7.465, 5.327], [10.17, 1.471, 9.722], [3.431, 10.082, 6.575], [10.021, 4.987, 5.816], [7.791, 7.989, 6.042], [2.642, 0.963, 6.212], [6.151, 4.342, 5.208], [6.517, 0.387, 7.526], [5.209, 0.264, 13.965], [0.85, 8.972, 11.563], [4.16, 0.246, 9.567], [8.83, 1.394, 10.604], [9.66, 3.036, 7.737], [6.96, 5.587, 9.833], [9.029, 7.041, 8.488], [10.364, 6.546, 5.957], [6.956, 3.012, 5.751], [6.589, 1.735, 8.411], [8.534, 3.008, 5.354], [9.867, 3.431, 6.162], [4.938, 10.392, 15.535], [0.079, 10.24, 12.166], [7.341, 9.453, 5.488], [6.073, 7.483, 23.532], [8.465, 9.232, 21.525], [3.265, 0.482, 23.48], [5.139, 7.961, 11.434], [5.744, 2.233, 21.722], [9.882, 0.479, 22.011], [6.072, 0.484, 23.533], [3.216, 9.234, 21.523], [1.202, 6.976, 17.136], [9.746, 1.017, 16.275], [1.367, 2.182, 17.951], [3.043, 2.006, 19.281], [8.155, 2.232, 19.393], [7.217, 9.232, 23.11], [4.439, 3.926, 19.967], [8.576, 5.963, 19.328], [4.631, 7.483, 22.006], [7.018, 0.562, 19.567], [2.975, 9.122, 19.413], [1.615, 9.26, 17.781], [9.502, 7.463, 12.66], [5.744, 5.732, 21.72], [3.215, 2.234, 21.524], [0.823, 0.48, 23.536], [3.215, 5.736, 21.524], [7.066, 7.46, 19.678], [8.513, 3.984, 23.485], [7.672, 9.78, 13.072], [1.968, 5.73, 23.111], [6.072, 3.984, 23.534], [0.493, 9.232, 21.723], [7.621, 6.438, 17.542], [7.218, 5.732, 23.111], [1.968, 2.231, 23.111], [6.804, 9.177, 17.775], [7.217, 2.232, 23.111], [0.823, 3.981, 23.539], [3.264, 3.983, 23.479], [4.34, 9.004, 17.882], [4.387, 7.413, 19.842], [8.465, 2.234, 21.526], [3.054, 9.785, 16.235], [4.951, 5.412, 18.129], [3.265, 7.483, 23.482], [9.881, 7.48, 22.011], [4.632, 3.984, 22.007], [4.417, 0.429, 19.826], [1.324, 5.641, 15.39], [7.321, 1.571, 17.304], [3.142, 5.65, 19.422], [0.493, 5.731, 21.724], [10.152, 5.817, 17.966], [4.979, 2.592, 18.049], [9.58, 7.591, 19.889], [0.492, 2.231, 21.726], [5.722, 7.433, 18.149], [7.929, 8.998, 14.895], [1.97, 7.289, 19.157], [0.825, 7.481, 23.536], [1.97, 9.23, 23.11], [9.881, 3.98, 22.012], [7.025, 4.007, 19.186], [8.514, 7.483, 23.485], [8.514, 0.481, 23.483], [1.828, 0.377, 19.748], [9.942, 9.641, 15.553], [4.632, 0.484, 22.008], [0.443, 0.394, 18.243], [5.743, 9.234, 21.72], [9.602, 0.656, 19.738], [8.465, 5.735, 21.526], [1.348, 10.112, 15.319], [2.823, 7.771, 16.061], [2.784, 1.956, 12.079], [7.314, 8.286, 11.713], [2.184, 5.239, 17.682], [2.019, 3.831, 12.024], [10.154, 7.617, 15.749], [8.216, 9.217, 19.319], [6.687, 0.937, 13.666], [10.493, 6.266, 14.1], [9.513, 9.442, 17.706], [1.965, 3.901, 19.79], [9.596, 4.04, 19.9], [3.436, 0.775, 17.554], [5.58, 0.422, 17.953], [0.977, 1.038, 12.276], [8.436, 5.786, 14.529], [9.061, 10.433, 11.355], [0.562, 4.017, 18.372], [1.784, 7.156, 13.28], [3.639, 6.303, 14.617], [7.578, 7.118, 15.689], [9.271, 2.952, 17.74], [8.018, 3.915, 13.182]]}, "notes_on_the_results": {"known_limit": "Where our DFT code holds a lanthanide's 4f shell in the core, it uses pslibrary's PAW files with an added f projector. That projector was set by agreement with VASP, so a repeat in VASP isn't wholly independent. "}, "run_times": ["melt and quench of 2 cells with the learned potential PET-MAD, 64 runs (167 atoms): 2,367 to 5,759 s each on 4 vCPUs (AMD EPYC, Intel Xeon).", "r²SCAN relaxation in our DFT code, 127 runs (167 atoms): 127 to 958 s each on 16 vCPUs (AMD EPYC, Intel Xeon).", "HSE06 single point in our DFT code, 4 runs (167 atoms): 510 to 1,216 s each on 16 vCPUs (AMD EPYC, Intel Xeon)."]}